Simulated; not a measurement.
{"formula": "Ni2PdSe4", "space_group": "Fd-3m", "property": "magnetic ground state among collinear orders", "method": {"name": "r²SCAN", "program": "dft", "known_error": "On metals of V to Ni other than oxides and halides in our tests, it told rightly whether a magnet has a net moment or is an antiferromagnet in 82 of 96, made strong magnets' net moments 14% too large on average, and gave moments to 13 of 22 that have no magnetic order. Its competing phases and elements may have used any of our builds. Put on one zero, their energies agreed within 0.13 meV per atom in nine of ten, but about one magnetic run in fifty ended in another state."}, "notes": ["The moments are spins alone, and a site's is that within a sphere whose radius is about 0.4 of its atom's shortest bond.", "The polarisation is averaged over about 0.1 eV.", "Moments that are too large can reverse the polarisation's sign, as they do in iron.", "In our tests r²SCAN made most magnetic metals' net moments too large, a few by over half. A weak moment can be several times too large, and even a large one may not be real."], "caution": "Some of these results are doubtful; see the notes after them.", "values": {"magnetic_order": "ferromagnetic", "kind_of_order_is_decided_in_this_method": true, "net_moment_μB_per_formula_unit": 0.43, "magnetisation_T": 0.038, "site_moments_μB": {"Ni": 0.27, "Pd": -0.06}, "spin_polarisation_at_fermi_level_percent": 33}, "structure": {"origin_choice": 2, "cell": {"a": 10.153}, "sites": [["Ni", "16c", 0, 0, 0], ["Pd", "8b", 0.375, 0.375, 0.375], ["Se", "32e", 0.2361, 0.2361, 0.2361]], "relaxed_in": "r²SCAN", "starting_structure": "a calculated one from the Alexandria database"}, "ground_state": {"method": "r²SCAN", "program": "dft", "energy_above_hull_meV_per_atom": 13}, "notes_on_the_results": {"notes": ["DFT often gives a metal weak moments that the real one lacks, so this one's may not be real.", "This is the lowest state found from five collinear starts. With the full k-points, and relaxed only where that promised a gain, the best other state, which has no moments, lies 4.5 meV per Ni higher."]}}